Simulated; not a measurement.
{"material": "LaScO₃/Ba₀.₅Sr₀.₅TiO₃ on Ba₀.₅Sr₀.₅TiO₃(001)", "family": "junctions of perovskite oxides", "design": {"substrate": "Ba0.5Sr0.5TiO3", "face": "001", "first": "LaScO3", "second": "Ba0.5Sr0.5TiO3"}, "junction": "LaScO₃/Ba₀.₅Sr₀.₅TiO₃ on Ba₀.₅Sr₀.₅TiO₃(001)", "structure": "perovskite", "substrate": "Ba₀.₅Sr₀.₅TiO₃", "face": "(001)", "method": {"program": "dft", "version": "0.2.0 for most permittivities and relaxations of superlattices", "settings": "PAW at 520 eV. Each layer is relaxed in r²SCAN as a strained bulk crystal. Its band edges are those of a dielectric-dependent hybrid, which is PBE0 with its share of exact exchange set once to the inverse of the layer's electronic permittivity in r²SCAN. r²SCAN adds the shifts from a finer k-mesh and from spin–orbit coupling. The potentials at the atoms of an r²SCAN superlattice line up the two layers, whose middles are held while the interfaces relax, and the barriers are the mean of its two interfaces'."}, "check_against_measurements": {"summary": "The barrier for holes was compared with five measured junctions (Schafranek et al., 2011; Treske et al., 2015; Baniecki et al., 2017; Kim et al., 2019; Hoffmann et al., 2026), which are too few for a verdict. Two of the five are photoemission values that their authors think 0.3 and 0.4 eV too small, and two more junctions were left out since laboratories disagree. Its mean error was 0.58 eV in a value, more than the measured values' mean size of 0.34 eV, and 0.43 eV in a change between two junctions, which beats predicting no change (0.73 eV) only through one of the five. Two barriers calculated as 1.1 eV were measured as 0.16 and 0.30 eV, and one calculated as −0.54 eV as 0.15 eV. HSE06, which hadn't been chosen beforehand, did better on the same five, with 0.37 eV in a value and 0.16 eV in a change. The barrier for electrons did worse than predicting no change, with a mean error of 1.2 eV on six junctions, whose values were derived from valence offsets and gaps, or from tunnelling fits that their authors call underestimates (Kim et al., 2017 and 2019; Cho et al., 2021). Alloys and the gaps are unchecked.", "properties": {"barrier for holes": {"bar": "missed, with too few cases, an error in a change of 0.43 eV, against a bar of 0.35 and 0.73 for predicting no change, and an error in a value of 0.58 eV, against a bar of 0.17", "least_change_taken_as_resolved": "0.75 eV"}}, "failed": {"barrier for electrons": "an error in a change of 0.83 eV, against a bar of 0.13 and 0.27 for predicting no change"}}, "warnings": "An alloy is one small ordered cell, the interfaces are undoped, and the atoms don't vibrate. Whether a layer could be grown, or would relax its strain, separate or take another structure, is untested. Each bulk layer keeps a centre of inversion, so a ferroelectric is calculated unpolarised. The superlattice's free planes can polarise. In five junctions with a titanate, barring their moves in the plane changed the r²SCAN line-up by up to 0.05 eV. Relaxed in the DFT code's r²SCAN, eleven alloys' lattice constants lay from 0.1% below to 0.8% above the interpolated ones, so an alloy's strains can be out by that much. Two B cations in equal amounts are in rock-salt order, whose gap may be far from a random alloy's. The layers share an AO plane at one interface and a BO₂ plane at the other, and the barriers are the mean of the two. Those planes leave no charge even where the cations' valences differ, so any electron gas is left out.", "definitions": "The barrier for electrons is the second layer's conduction edge less the first's, and that for holes is the first's valence edge less the second's. Of the four methods, the last is the result, and the only one that the check against measurements speaks of. The substrate only sets the lattice in the plane. Strain is positive under tension, against a lattice that in an alloy is interpolated linearly between calculated ones.", "barriers_from_the_first_layer_into_the_second_eV": {"r²SCAN": {"electrons": -2.318, "holes": 0.036}, "HSE06": {"electrons": -2.576, "holes": 0.028}, "dielectric-dependent hybrid": {"electrons": -2.69, "holes": -0.219}, "that hybrid with spin–orbit coupling": {"electrons": -2.706, "holes": -0.218}}, "calculated_alignment": "straddling (type I)", "layers": [{"material": "LaScO₃", "is_an_ordered_model_of_an_alloy": false, "strains_along_the_cell_vectors_in_the_plane_percent": [-2.56, -2.56], "principal_strains_in_the_plane_percent": [-2.56, -2.56], "strain_along_the_growth_percent": 2.18, "mean_bonds_A": {"Sc–O": 2.083}, "mean_B_O_B_angles_degrees": {"in the plane": 148.0, "across the plane": 151.2}, "electronic_permittivity_r2scan": 4.66, "share_of_exact_exchange": 0.215, "orbitals_of_the_edges_r2scan": {"valence": {"O 2p": 0.958, "Sc 3p": 0.005, "La 5p": 0.011, "La 5d": 0.019, "La 4f": 0.006}, "conduction": {"O 2p": 0.028, "Sc 3d": 0.633, "La 5d": 0.117, "La 4f": 0.221}}, "gap_eV": {"r²SCAN": 4.495, "HSE06": 5.823, "dielectric-dependent hybrid": 6.211, "that hybrid with spin–orbit coupling": 6.211}, "structure_before_relaxing_A": {"symbols": ["O", "O", "O", "O", "O", "O", "O", "O", "O", "O", "O", "O", "Sc", "Sc", "Sc", "Sc", "La", "La", "La", "La"], "cell": [[5.586, 0.0, 0.0], [0.0, 5.586, 0.0], [0.0, 0.0, 8.23434]], "positions": [[1.25685, 1.53615, -0.205876], [4.04985, 1.25685, 0.205876], [1.53615, 4.32915, -0.205876], [4.32915, 4.04985, 0.205876], [0.279276, 0.0, 2.058585], [2.513724, 2.793, 2.058585], [1.25685, 1.53615, 4.323046], [4.04985, 1.25685, 3.911294], [1.53615, 4.32915, 4.323046], [4.32915, 4.04985, 3.911294], [-0.279276, 0.0, 6.175755], [3.072276, 2.793, 6.175755], [0.0, 0.0, 0.0], [2.793, 2.793, 0.0], [0.0, 0.0, 4.11717], [2.793, 2.793, 4.11717], [2.793, 0.0, 2.058585], [0.0, 2.793, 2.058585], [2.793, 0.0, 6.175755], [0.0, 2.793, 6.175755]]}, "structure_after_relaxing_A": {"symbols": ["O", "O", "O", "O", "O", "O", "O", "O", "O", "O", "O", "O", "Sc", "Sc", "Sc", "Sc", "La", "La", "La", "La"], "cell": [[5.586, 0.0, 0.0], [0.0, 5.586, 0.0], [0.0, 0.0, 8.284056]], "positions": [[1.132438, 1.663257, 7.858895], [3.925438, 1.129743, 0.425161], [1.660562, 4.456257, 7.858895], [4.453562, 3.922743, 0.425161], [0.513439, 0.135762, 2.071014], [2.279561, 2.928762, 2.071014], [1.132438, 1.663257, 4.567189], [3.925438, 1.129743, 3.716867], [1.660562, 4.456257, 4.567189], [4.453562, 3.922743, 3.716867], [5.072561, -0.135762, 6.213042], [3.306439, 2.657238, 6.213042], [0.0, -0.0, -0.0], [2.793, 2.793, -0.0], [0.0, -0.0, 4.142028], [2.793, 2.793, 4.142028], [2.855157, -0.210086, 2.071014], [-0.062157, 2.582914, 2.071014], [2.730843, 0.210086, 6.213042], [0.062157, 3.003086, 6.213042]]}}, {"material": "Ba₀.₅Sr₀.₅TiO₃", "is_an_ordered_model_of_an_alloy": true, "strains_along_the_cell_vectors_in_the_plane_percent": [0.0, 0.0], "principal_strains_in_the_plane_percent": [-0.0, -0.0], "strain_along_the_growth_percent": -0.02, "mean_bonds_A": {"Ti–O": 1.975}, "mean_B_O_B_angles_degrees": {"in the plane": 178.2, "across the plane": 180.0}, "electronic_permittivity_r2scan": 5.85, "share_of_exact_exchange": 0.171, "orbitals_of_the_edges_r2scan": {"valence": {"O 2p": 0.999}, "conduction": {"Ti 3d": 0.999}}, "gap_eV": {"r²SCAN": 2.213, "HSE06": 3.275, "dielectric-dependent hybrid": 3.302, "that hybrid with spin–orbit coupling": 3.286}, "structure_before_relaxing_A": {"symbols": ["O", "O", "O", "O", "O", "O", "O", "O", "O", "O", "O", "O", "Ti", "Ti", "Ti", "Ti", "Ba", "Sr", "Ba", "Sr"], "cell": [[5.586, 0.0, 0.0], [0.0, 5.586, 0.0], [0.0, 0.0, 7.9]], "positions": [[1.25685, 1.53615, -0.197495], [4.04985, 1.25685, 0.197495], [1.53615, 4.32915, -0.197495], [4.32915, 4.04985, 0.197495], [0.279307, 0.0, 1.975], [2.513693, 2.793, 1.975], [1.25685, 1.53615, 4.147495], [4.04985, 1.25685, 3.752505], [1.53615, 4.32915, 4.147495], [4.32915, 4.04985, 3.752505], [-0.279307, 0.0, 5.925], [3.072307, 2.793, 5.925], [0.0, 0.0, 0.0], [2.793, 2.793, 0.0], [0.0, 0.0, 3.95], [2.793, 2.793, 3.95], [2.793, 0.0, 1.975], [0.0, 2.793, 1.975], [2.793, 0.0, 5.925], [0.0, 2.793, 5.925]]}, "structure_after_relaxing_A": {"symbols": ["O", "O", "O", "O", "O", "O", "O", "O", "O", "O", "O", "O", "Ti", "Ti", "Ti", "Ti", "Ba", "Sr", "Ba", "Sr"], "cell": [[5.586, 0.0, 0.0], [0.0, 5.586, 0.0], [0.0, 0.0, 7.898296]], "positions": [[1.375028, 1.418006, 7.898141], [4.211375, 1.418339, 0.000289], [1.374625, 4.167661, 7.898007], [4.210972, 4.167994, 0.000155], [0.000126, -0.000227, 1.974574], [2.79262, 2.793185, 1.974574], [1.375028, 1.418006, 3.949303], [4.211375, 1.418339, 3.948859], [1.374625, 4.167661, 3.949437], [4.210972, 4.167994, 3.948993], [5.585874, 0.000227, 5.923722], [2.79338, 2.792815, 5.923722], [-0.0, -0.0, 0.0], [2.793, 2.793, 0.0], [-0.0, -0.0, 3.949148], [2.793, 2.793, 3.949148], [2.792958, -7.7e-05, 1.974574], [1.8e-05, 2.792976, 1.974574], [2.793042, 7.7e-05, 5.923722], [-1.8e-05, 2.793024, 5.923722]]}}], "superlattice": {"thicknesses_A": {"Ba₀.₅Sr₀.₅TiO₃": 21.7, "LaScO₃": 26.9}, "atoms_held": [1, 3, 6, 8, 11, 14, 17, 20, 23, 26, 29, 31, 34, 36, 39, 42, 45, 48, 51, 53, 56, 59, 63, 66, 70, 73, 76, 79, 82, 85, 89, 92, 95, 98, 102, 105, 108, 111, 115, 118], "structure_before_relaxing_A": {"symbols": ["O", "O", "O", "O", "O", "O", "O", "O", "O", "O", "O", "O", "O", "O", "O", "O", "O", "O", "O", "O", "O", "O", "O", "O", "O", "O", "O", "O", "O", "O", "O", "O", "O", "Ti", "Ti", "Ti", "Ti", "Ti", "Ti", "Ti", "Ti", "Ti", "Ti", "Ti", "Ba", "Ba", "Ba", "Sr", "Sr", "Sr", "Ba", "Ba", "Sr", "Sr", "Sr", "O", "O", "O", "O", "O", "O", "O", "O", "O", "O", "O", "O", "O", "O", "O", "O", "O", "O", "O", "O", "O", "O", "O", "O", "O", "O", "O", "O", "O", "O", "O", "O", "O", "O", "O", "O", "O", "O", "O", "Sc", "Sc", "Sc", "Sc", "Sc", "Sc", "Sc", "Sc", "Sc", "Sc", "Sc", "Sc", "Sc", "La", "La", "La", "La", "La", "La", "La", "La", "La", "La", "La", "La", "La"], "cell": [[5.586, 0.0, 0.0], [0.0, 5.586, 0.0], [0.0, 0.0, 48.643496]], "positions": [[1.375028, 1.418006, 48.643341], [1.375028, 1.418006, 7.898141], [1.375028, 1.418006, 15.796437], [4.211375, 1.418339, 7.898585], [4.211375, 1.418339, 15.796881], [1.374625, 4.167661, 48.643207], [1.374625, 4.167661, 7.898007], [1.374625, 4.167661, 15.796303], [4.210972, 4.167994, 7.898451], [4.210972, 4.167994, 15.796747], [0.000126, 5.585773, 1.974574], [0.000126, 5.585773, 9.87287], [0.000126, 5.585773, 17.771166], [2.79262, 2.793185, 1.974574], [2.79262, 2.793185, 9.87287], [2.79262, 2.793185, 17.771166], [1.375028, 1.418006, 3.949303], [1.375028, 1.418006, 11.847599], [1.375028, 1.418006, 19.745895], [4.211375, 1.418339, 3.948859], [4.211375, 1.418339, 11.847155], [4.211375, 1.418339, 19.745451], [1.374625, 4.167661, 3.949437], [1.374625, 4.167661, 11.847733], [1.374625, 4.167661, 19.746029], [4.210972, 4.167994, 3.948993], [4.210972, 4.167994, 11.847289], [4.210972, 4.167994, 19.745585], [5.585874, 0.000227, 5.923722], [5.585874, 0.000227, 13.822018], [2.79338, 2.792815, 5.923722], [2.79338, 2.792815, 13.822018], [2.79338, 2.792815, 21.720314], [0.0, 0.0, -0.0], [0.0, 0.0, 7.898296], [0.0, 0.0, 15.796592], [2.793, 2.793, 7.898296], [2.793, 2.793, 15.796592], [0.0, 0.0, 3.949148], [0.0, 0.0, 11.847444], [0.0, 0.0, 19.74574], [2.793, 2.793, 3.949148], [2.793, 2.793, 11.847444], [2.793, 2.793, 19.74574], [2.792958, 5.585923, 1.974574], [2.792958, 5.585923, 9.87287], [2.792958, 5.585923, 17.771166], [1.8e-05, 2.792976, 1.974574], [1.8e-05, 2.792976, 9.87287], [1.8e-05, 2.792976, 17.771166], [2.793042, 7.7e-05, 5.923722], [2.793042, 7.7e-05, 13.822018], [5.585982, 2.793024, 5.923722], [5.585982, 2.793024, 13.822018], [5.585982, 2.793024, 21.720314], [1.132438, 1.663257, 23.366167], [1.132438, 1.663257, 31.650223], [1.132438, 1.663257, 39.934279], [3.925438, 1.129743, 24.216489], [3.925438, 1.129743, 32.500545], [3.925438, 1.129743, 40.784601], [3.925438, 1.129743, 0.425161], [1.660562, 4.456257, 23.366167], [1.660562, 4.456257, 31.650223], [1.660562, 4.456257, 39.934279], [4.453562, 3.922743, 24.216489], [4.453562, 3.922743, 32.500545], [4.453562, 3.922743, 40.784601], [4.453562, 3.922743, 0.425161], [0.513439, 0.135762, 25.862342], [0.513439, 0.135762, 34.146398], [0.513439, 0.135762, 42.430454], [2.279561, 2.928762, 25.862342], [2.279561, 2.928762, 34.146398], [2.279561, 2.928762, 42.430454], [1.132438, 1.663257, 28.358517], [1.132438, 1.663257, 36.642573], [1.132438, 1.663257, 44.926629], [3.925438, 1.129743, 27.508195], [3.925438, 1.129743, 35.792251], [3.925438, 1.129743, 44.076307], [1.660562, 4.456257, 28.358517], [1.660562, 4.456257, 36.642573], [1.660562, 4.456257, 44.926629], [4.453562, 3.922743, 27.508195], [4.453562, 3.922743, 35.792251], [4.453562, 3.922743, 44.076307], [5.072561, 5.450238, 21.720314], [5.072561, 5.450238, 30.00437], [5.072561, 5.450238, 38.288426], [5.072561, 5.450238, 46.572482], [3.306439, 2.657238, 30.00437], [3.306439, 2.657238, 38.288426], [3.306439, 2.657238, 46.572482], [0.0, 0.0, 23.791328], [0.0, 0.0, 32.075384], [0.0, 0.0, 40.35944], [2.793, 2.793, 23.791328], [2.793, 2.793, 32.075384], [2.793, 2.793, 40.35944], [2.793, 2.793, -0.0], [0.0, 0.0, 27.933356], [0.0, 0.0, 36.217412], [0.0, 0.0, 44.501468], [2.793, 2.793, 27.933356], [2.793, 2.793, 36.217412], [2.793, 2.793, 44.501468], [2.855157, 5.375914, 25.862342], [2.855157, 5.375914, 34.146398], [2.855157, 5.375914, 42.430454], [5.523843, 2.582914, 25.862342], [5.523843, 2.582914, 34.146398], [5.523843, 2.582914, 42.430454], [2.730843, 0.210086, 21.720314], [2.730843, 0.210086, 30.00437], [2.730843, 0.210086, 38.288426], [2.730843, 0.210086, 46.572482], [0.062157, 3.003086, 30.00437], [0.062157, 3.003086, 38.288426], [0.062157, 3.003086, 46.572482]]}, "structure_after_relaxing_A": {"symbols": ["O", "O", "O", "O", "O", "O", "O", "O", "O", "O", "O", "O", "O", "O", "O", "O", "O", "O", "O", "O", "O", "O", "O", "O", "O", "O", "O", "O", "O", "O", "O", "O", "O", "Ti", "Ti", "Ti", "Ti", "Ti", "Ti", "Ti", "Ti", "Ti", "Ti", "Ti", "Ba", "Ba", "Ba", "Sr", "Sr", "Sr", "Ba", "Ba", "Sr", "Sr", "Sr", "O", "O", "O", "O", "O", "O", "O", "O", "O", "O", "O", "O", "O", "O", "O", "O", "O", "O", "O", "O", "O", "O", "O", "O", "O", "O", "O", "O", "O", "O", "O", "O", "O", "O", "O", "O", "O", "O", "O", "Sc", "Sc", "Sc", "Sc", "Sc", "Sc", "Sc", "Sc", "Sc", "Sc", "Sc", "Sc", "Sc", "La", "La", "La", "La", "La", "La", "La", "La", "La", "La", "La", "La", "La"], "cell": [[5.586, 0.0, 0.0], [0.0, 5.586, 0.0], [0.0, 0.0, 48.643496]], "positions": [[1.234984, 1.505397, 48.263779], [1.375028, 1.418006, 7.898141], [1.333653, 1.412843, 15.773928], [4.211375, 1.418339, 7.898585], [4.172591, 1.433694, 15.839257], [1.544048, 4.407401, 48.228682], [1.374625, 4.167661, 7.898007], [1.329626, 4.172741, 15.769582], [4.210972, 4.167994, 7.898451], [4.167239, 4.166543, 15.837158], [0.122136, 5.63548, 1.929264], [0.000126, 5.585773, 9.87287], [0.076117, 5.571204, 17.786058], [2.62431, 2.786993, 2.023662], [2.79262, 2.793185, 9.87287], [2.657587, 2.794449, 17.783116], [1.342623, 1.398535, 4.009795], [1.375028, 1.418006, 11.847599], [1.39127, 1.38516, 19.946879], [4.180971, 1.428068, 3.903065], [4.211375, 1.418339, 11.847155], [4.211495, 1.372417, 19.640324], [1.318992, 4.17189, 3.9903], [1.374625, 4.167661, 11.847733], [1.489137, 4.226712, 19.963483], [4.170859, 4.171881, 3.889288], [4.210972, 4.167994, 11.847289], [4.252442, 4.124995, 19.63127], [5.553804, -0.002638, 5.924036], [5.585874, 0.000227, 13.822018], [2.800649, 2.797823, 5.93335], [2.79338, 2.792815, 13.822018], [3.093692, 2.699616, 21.67189], [-0.041563, 0.02112, -0.049699], [0.0, 0.0, 7.898296], [0.070258, 0.00661, 15.80422], [2.793, 2.793, 7.898296], [2.846917, 2.801815, 15.81106], [0.077767, -0.006892, 3.954753], [0.0, 0.0, 11.847444], [-0.02307, 0.09887, 19.784311], [2.848905, 2.783466, 3.929934], [2.793, 2.793, 11.847444], [2.850254, 2.901705, 19.790536], [2.816548, 5.571692, 1.963392], [2.792958, 5.585923, 9.87287], [2.80198, 5.609415, 17.775803], [0.013422, 2.767981, 2.049923], [1.8e-05, 2.792976, 9.87287], [0.025684, 2.82236, 17.738853], [2.806526, -0.002334, 5.928233], [2.793042, 7.7e-05, 13.822018], [5.602375, 2.790468, 5.949183], [5.585982, 2.793024, 13.822018], [5.624913, 2.916655, 21.71921], [1.151667, 1.646578, 23.464456], [1.132438, 1.663257, 31.650223], [1.134121, 1.661778, 39.931193], [3.915409, 1.087152, 24.087096], [3.925438, 1.129743, 32.500545], [3.927533, 1.131299, 40.789738], [4.112919, 1.204921, 0.004351], [1.754882, 4.513472, 23.428524], [1.660562, 4.456257, 31.650223], [1.66019, 4.455901, 39.934851], [4.4837, 3.896619, 24.170342], [4.453562, 3.922743, 32.500545], [4.453491, 3.924081, 40.790072], [4.487337, 4.023244, 0.114883], [0.50393, 0.114612, 25.858615], [0.513439, 0.135762, 34.146398], [0.509453, 0.139665, 42.428652], [2.306396, 2.924037, 25.85595], [2.279561, 2.928762, 34.146398], [2.281885, 2.923286, 42.420995], [1.143664, 1.656206, 28.350985], [1.132438, 1.663257, 36.642573], [1.111639, 1.679294, 44.919336], [3.934237, 1.126288, 27.4805], [3.925438, 1.129743, 35.792251], [3.907964, 1.104987, 44.115663], [1.666353, 4.448882, 28.355091], [1.660562, 4.456257, 36.642573], [1.69449, 4.487151, 44.877524], [4.465363, 3.914594, 27.492648], [4.453562, 3.922743, 35.792251], [4.471481, 3.905765, 44.096289], [5.245552, 5.528259, 21.676232], [5.073778, 5.447637, 29.999313], [5.072561, 5.450238, 38.288426], [5.170162, 5.464632, 46.576459], [3.312902, 2.652691, 30.000614], [3.306439, 2.657238, 38.288426], [3.237409, 2.715052, 46.525791], [0.0489, -0.021739, 23.797147], [0.0, 0.0, 32.075384], [-0.000582, 0.000583, 40.356694], [2.774138, 2.781438, 23.801138], [2.793, 2.793, 32.075384], [2.794306, 2.792753, 40.355457], [2.831599, 2.8353, -0.063447], [0.003596, -0.005632, 27.925166], [0.0, 0.0, 36.217412], [0.017618, -0.008356, 44.492209], [2.807376, 2.790644, 27.927526], [2.793, 2.793, 36.217412], [2.77774, 2.791455, 44.48508], [2.868251, 5.37633, 25.823631], [2.855157, 5.375914, 34.146398], [2.855744, 5.373147, 42.435265], [5.543307, 2.576834, 25.832699], [5.523843, 2.582914, 34.146398], [5.523567, 2.58127, 42.433602], [2.77907, 0.171627, 21.774238], [2.7308, 0.206964, 29.998551], [2.730843, 0.210086, 38.288426], [2.757759, 0.186821, 46.554244], [0.06992, 3.000206, 29.994551], [0.062157, 3.003086, 38.288426], [0.029031, 2.95872, 46.611701]]}}, "run_times": ["r²SCAN relaxation of a strained layer in the DFT code, 4 runs (20 atoms): 30 to 128 s each on 16 vCPUs (Intel Xeon).", "r²SCAN bands and permittivity of a strained layer in the DFT code, 2 runs (20 atoms): 57 to 181 s each on 16 vCPUs (AMD EPYC, Intel Xeon).", "r²SCAN, HSE06, dielectric-dependent hybrid and spin–orbit levels of a strained layer in the DFT code, 2 runs (20 atoms): 173 to 175 s each on 16 vCPUs (AMD EPYC).", "r²SCAN relaxation of the superlattice (120 atoms): 378 s on 16 vCPUs (Intel Xeon)."]}